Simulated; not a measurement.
{"formula": "Zr6VRh5", "space_group": "Immm", "property": "magnetic ground state among collinear orders", "method": {"name": "r²SCAN", "program": "dft", "known_error": "On metals of V to Ni other than oxides and halides in our tests, it told rightly whether a magnet has a net moment or is an antiferromagnet in 82 of 96, made strong magnets' net moments 14% too large on average, and gave moments to 13 of 22 that have no magnetic order. Its competing phases and elements may have used any of our builds. Put on one zero, their energies agreed within 0.13 meV per atom in nine of ten, but about one magnetic run in fifty ended in another state."}, "notes": ["The moments are spins alone, and a site's is that within a sphere whose radius is about 0.4 of its atom's shortest bond.", "A label such as Zr2 counts that element's sites, in the structure's order.", "Moments that are too large can reverse the polarisation's sign, as they do in iron.", "In our tests r²SCAN made most magnetic metals' net moments too large, a few by over half. A weak moment can be several times too large, and even a large one may not be real."], "caution": "Some of these results are doubtful; see the notes after them.", "values": {"magnetic_order": "ferromagnetic", "kind_of_order_is_decided_in_this_method": true, "net_moment_μB_per_formula_unit": 2.42, "magnetisation_T": 0.13, "site_moments_μB": {"Zr2": -0.04, "V": 2.09, "Rh1": 0.06, "Rh2": 0.06, "Rh3": 0.08}, "spin_polarisation_at_fermi_level_percent": -16, "list_of_orders": [{"order": "parallel spins", "energy_meV_per_magnetic_atom": 0}, {"order": "spins opposed in none of the V–V pairs at 4.64 Å, half at 6.56 Å and 1/4 at 8.11 Å", "energy_meV_per_magnetic_atom": 3.3}, {"order": "spins opposed in none of the V–V pairs at 4.64 Å, all at 6.56 Å and half at 8.11 Å", "energy_meV_per_magnetic_atom": 12.6}, {"order": "spins opposed in none of the V–V pairs at 4.64 Å, none at 6.56 Å and all at 8.11 Å", "energy_meV_per_magnetic_atom": 22}, {"order": "spins opposed in all of the V–V pairs at 4.64 Å, none at 6.56 Å and half at 8.11 Å", "energy_meV_per_magnetic_atom": 37}]}, "structure": {"cell": {"a": 4.639, "b": 6.561, "c": 14.096}, "sites": [["Zr", "4g", 0, 0.2573, 0], ["Zr", "8l", 0, 0.2479, 0.3313], ["V", "2b", 0, 0.5, 0.5], ["Rh", "2c", 0.5, 0.5, 0], ["Rh", "4i", 0, 0, 0.1516], ["Rh", "4j", 0.5, 0, 0.3279]], "relaxed_in": "r²SCAN", "starting_structure": "a calculated one from the Alexandria database"}, "ground_state": {"method": "r²SCAN", "program": "dft", "energy_above_hull_meV_per_atom": 55}, "notes_on_the_results": {"notes": ["By their coarse meshes of k-points, the list's energies can be several meV off.", "The polarisation is averaged over about 0.1 eV, and is negative since it favours the minority spin.", "This is the lowest state found from seven collinear starts. The list's distances and energies, per V, are from rougher runs with fewer k-points, on the structure relaxed from parallel spins. With the full k-points, and relaxed only where that promised a gain, the best other state of short period (spins opposed in none of the pairs at 4.64 Å, all at 6.56 Å and half at 8.11 Å) lies 15.2 meV per V higher. An order that turns over less often, as with two layers up and two down, or unevenly, as with one spin in four, lies closer to parallel spins, at +7.6 meV per V with the full k-points, but isn't counted as the best other state. The list leaves out further states, from +44 up."]}}